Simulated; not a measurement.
{"formula": "Ca5Pd2", "space_group": "C2/c", "property": "electron–phonon coupling and superconductivity", "method": {"name": "Harmonic phonons and their coupling to the electrons by linear response in r²SCAN, without spin–orbit coupling, and then the isotropic Eliashberg equations, with an assumed μ* of 0.13, the conventional value (arXiv:cond-mat/9604124), which we take at the phonons' root mean square energy", "program": "dft", "known_error": "In our tests on 39 superconductors it gave 0.3 to 5.5 times the measured transition temperature, and typically 1.3 times, on 20 its λ was typically 1.5 times the value inferred from experiment, and a few metals that hardly superconduct, or don't, got transitions of up to 12 K."}, "notes": ["The mesh of phonons stands for a supercell 13 Å wide. The electrons' smearing of 0.4 eV, with which the phonons were calculated, can hide a weak charge-density wave. For the sums over the Fermi surface, the phonons and their coupling were interpolated onto a much denser mesh.", "A transition temperature of zero means that none was found down to 0.1 K."], "caution": "Some of these results are doubtful; see the notes after them.", "values": {"electron_phonon_coupling_lambda": 0.2, "lambda_by_the_element_that_moves": {"Ca": 0.11, "Pd": 0.09}, "three_lowest_branches_share_of_lambda_percent": 26, "most_strongly_coupled_share_of_the_zone_that_gives_half_of_lambda_percent": 44, "superconducting_temperature_K": 0.0, "superconducting_temperature_at_other_mu_star_K": {"0.10": 0, "0.16": 0}, "superconducting_temperature_anisotropic_K": 0.0, "sommerfeld_coefficient_with_phonon_enhancement_mJ_per_K2_per_mol_of_formula_units": 12, "states_of_both_spins_at_fermi_level_per_eV_per_atom": 0.63, "plasma_energy_eV": 2.8, "root_mean_square_fermi_speed_1e6_m_per_s": 0.38, "coupling_weighted_logarithmic_mean_phonon_energy_meV": 9.7, "coupling_weighted_root_mean_square_phonon_energy_meV": 13, "lambda_times_mean_square_phonon_energy_meV2": 35, "phonon_energy_below_which_half_of_lambda_lies_meV": 9.2, "highest_phonon_energy_meV": 26}, "structure": {"cell": {"a": 16.54, "b": 6.696, "c": 7.668, "beta": 97.27}, "sites": [["Ca", "4e", 0, 0.0743, 0.25], ["Ca", "8f", 0.091, 0.3943, 0.9169], ["Ca", "8f", 0.2163, 0.079, 0.3201], ["Pd", "8f", 0.1109, 0.2099, 0.5818]], "relaxed_in": "r²SCAN", "starting_structure": "a calculated one from the Materials Project"}, "ground_state": {"method": "r²SCAN", "program": "dft", "energy_above_hull_meV_per_atom": 0, "magnetic_order": "none"}, "notes_on_the_results": {"notes": ["The density of states is averaged over much less than 0.1 eV, and a mean over that range differs from it.", "With an eighth of the points on the mesh for the Fermi surface, λ comes out within 1%. The full mesh's density of states is within 3% of the converged one. The phonons' own mesh wasn't refined. At q = (0.5, 0.5, 0), q = (0.5, 0.5, −0.5), q = (1, 0, 0) and q = (1, 0, −0.5) in the reciprocal axes of the cell that is given, where a distortion would double the primitive cell, the phonons are merely interpolated, so an instability there could be missed."]}, "run_times": {"this_property": ["r²SCAN single point (14 atoms, 30 k-points): 20 s on 4 vCPUs (Intel Xeon).", "r²SCAN single point (14 atoms, 240 k-points): 16 s on 16 vCPUs (AMD EPYC).", "r²SCAN relaxation (14 atoms, 100 k-points, 2 steps): 10 s on 16 vCPUs (AMD EPYC).", "r²SCAN DFPT electron–phonon coupling with its ground state, Boltzmann resistivity and Eliashberg equations (14 atoms, 162 k-points, 6-point q-mesh, 3,072-point fine k- and q-mesh): 52 min on 60 vCPUs (Intel Xeon).", "Together these used 52 vCPU-hours."]}}